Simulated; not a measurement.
{"formula": "NbWSe4", "space_group": "P-6m2", "property": "orbital make-up of the electronic states", "method": {"name": "r²SCAN+rVV10, with Löwdin's projections of the states", "program": "our DFT code", "known_error": "In our tests on 61 crystals, our DFT code and VASP agreed within 0.05 eV on a centre and 1 point on a share nine times in ten, but another choice of orbitals often changes a share by 10 to 60% of itself, and typically moves a centre by 0.1 eV, or by 0.3 for an early metal's d and 0.7 for a metal's p."}, "notes": ["Our DFT code projects the states on free atoms' orbitals, made orthogonal by Löwdin's method, and our own script averages over energy, so counts and shares are approximate.", "A shell's centre is the mean energy of the middle 80% of its filled states, over all its element's atoms, and its marks are the means around their 10% and 90% points. Its count includes its share of the bonds, so a formally empty shell has one too.", "Energies are from the Fermi level, and states are counted down to −17 eV. A shell may have gaps between its marks, so its centre is a mean and needn't be a level. Weight in a distant band can pull a mark far out, and the centre too.", "Densities of states are of both spins, and are converged to about 5%, except beside narrow peaks and in dips. Those at the Fermi level are averaged over about 0.1 eV, so beside a steep edge they take in its tail.", "The rest of the states lies in shells that aren't named, such as most elements' outer s, or in no orbital, as between the atoms. Most metals' empty p shells aren't projected on, so their neighbours' counts and shares take in part of that weight.", "These states are calculated without spin–orbit coupling, which would split Se 4p and W 5d.", "The remaining notes are on the crystal's structure and ground state.", "r²SCAN+rVV10 can give a metal moments that are too large, or that the real one lacks, and can choose the wrong order."], "caution": "The crystal's structure or ground state is in some doubt; see the notes after the results.", "structure": {"cell": {"a": 3.38, "c": 13.05}, "sites": [["Nb", "1a", 0, 0, 0], ["W", "1d", "1/3", "2/3", 0.5], ["Se", "2g", 0, 0, 0.3746], ["Se", "2h", "1/3", "2/3", 0.1301]], "relaxed_in": "r²SCAN+rVV10", "starting_structure": "a calculated one from the Materials Project"}, "values": {"filled_shells": {"Nb 4d": {"electrons_per_atom": 4.1, "centre_eV": -2.91, "lower_mark_eV": null, "upper_mark_eV": -0.6}, "W 5d": {"electrons_per_atom": 5.0, "centre_eV": -3.03, "lower_mark_eV": null, "upper_mark_eV": -0.8}, "Se 4p": {"electrons_per_atom": 4.3, "centre_eV": -3.3, "lower_mark_eV": -5.5, "upper_mark_eV": -1.3}}, "states_at_the_fermi_level_per_eV_per_atom": 0.13, "mean_states_per_eV_per_atom_in_ranges_from_the_fermi_level": {"−1.5 to 0 eV": 0.53, "−0.3 to 0 eV": 0.076, "0 to 0.3 eV": 0.33, "0 to 1.5 eV": 0.12}, "shares_at_the_fermi_level_percent": {"Nb 4d": 68, "Se 4p": 21, "W 5d": 7, "the rest": 5}, "states_at_the_fermi_level_per_eV_per_atom_of_its_element": {"Nb 4d": 0.55, "W 5d": 0.054, "Se 4p": 0.042}}, "ground_state": {"method": "r²SCAN+rVV10", "program": "our DFT code", "energy_above_hull_meV_per_atom": 18, "magnetic_order": "antiferromagnetic"}, "notes_on_the_results": {"notes": ["Part of Nb 4d lies far down, among the s bands, which pull its lower mark down to −8.3 eV, so that isn't given as a value.", "Part of W 5d lies far down, among the s bands, which pull its lower mark down to −7.9 eV, so that isn't given as a value.", "Within 1.5 eV of the Fermi level the density of states, per eV and atom and averaged over about 0.1 eV, is highest (0.89) at −1.05 eV. Unaveraged, it is under 0.002, as in a gap or a very light band, from about +0.75 to +1.15 eV.", "The remaining notes are on the crystal's structure and ground state.", "In its magnetic order, a distortion shifts atoms by up to 0.01 Å, which is averaged out in the structure that is given.", "The ground state's bands, in r²SCAN+rVV10, touch or overlap only slightly, and that functional can close a real gap."]}, "run_times": {"this_property": ["Our DFT code, r²SCAN+rVV10 single point with density of states (24 atoms, 99 k-points, 570-point k-mesh for the density of states, spin-polarised): 5.0 min on 16 vCPUs (AMD EPYC)."]}}